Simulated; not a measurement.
{"formula": "Cs2LaCeSe4", "space_group": "P-3m1", "property": "magnetic ground state among collinear orders", "method": {"name": "r²SCAN+rVV10", "program": "dft", "known_error": "On compounds of Ce, Yb and the actinides in our tests, it told rightly whether a magnet has a net moment or is an antiferromagnet in 29 of 41, and gave moments to 30 of 43 that have no magnetic order. Its competing phases and elements may have used any of our builds. Put on one zero, their energies agreed within 0.13 meV per atom in nine of ten, but about one magnetic run in fifty ended in another state."}, "notes": ["The moments are spins alone, and a site's is that within a sphere whose radius is about 0.4 of its atom's shortest bond.", "r²SCAN leaves the 4f electron of trivalent Ce at the Fermi level, which can make an insulator a metal. A partly filled 4f shell has several states in r²SCAN, and a calculation can end in one that is up to 0.1 eV per atom above the lowest.", "The nearest spins form triangles, whose three spins can't all be opposed. So a non-collinear order, which this search leaves out, may be lower.", "The moment on Ce is the spin alone, without the orbital moment, which opposes the spin and is usually larger."], "caution": "Some of these results are doubtful; see the notes after them.", "structure": {"cell": {"a": 4.427, "c": 16.613}, "sites": [["Cs", "2d", "1/3", "2/3", 0.2511], ["La", "1a", 0, 0, 0], ["Ce", "1b", 0, 0, 0.5], ["Se", "2d", "1/3", "2/3", 0.5953], ["Se", "2d", "1/3", "2/3", 0.9024]], "relaxed_in": "r²SCAN+rVV10", "starting_structure": "a calculated one from the Open Quantum Materials Database"}, "values": {"magnetic_order": "antiferromagnetic", "kind_of_order_is_decided_in_this_method": false, "net_moment_μB_per_formula_unit": 0.0, "site_moments_μB": {"Ce": [1.02, -1.02]}, "list_of_orders": [{"order": "spins opposed in 2/3 of the Ce–Ce pairs at 4.43 Å and all at 16.61 Å", "energy_meV_per_magnetic_atom": -0.4}, {"order": "the ground state's order (spins opposed in 2/3 of the Ce–Ce pairs at 4.43 Å and none at 16.61 Å)", "energy_meV_per_magnetic_atom": -0.4}, {"order": "spins opposed in none of the Ce–Ce pairs at 4.43 Å and all at 16.61 Å", "energy_meV_per_magnetic_atom": 0.0}, {"order": "parallel spins", "energy_meV_per_magnetic_atom": 0}]}, "ground_state": {"method": "r²SCAN+rVV10", "program": "dft", "energy_above_hull_meV_per_atom": 0}, "notes_on_the_results": {"notes": ["By their coarse meshes of k-points, the list's energies can be several meV off.", "The lowest orders that were compared lie within 1 meV per magnetic atom of each other, so in this method the crystal would order only below about 10 K, if at all, unless other pairs of spins couple more strongly.", "The magnetic order is undecided, since the lowest states are too close to rank with confidence. One of them has a net moment of 1.0 μB per formula unit, and the values are for another. Spins are opposed in 2/3 of the Ce–Ce pairs at 4.43 Å. The spins form alternating (100) layers, 3.8 Å apart.", "This is the lowest state found from five collinear starts. The list's distances and energies, per Ce, are from rougher runs with fewer k-points, on the structure relaxed from parallel spins. With the full k-points, and relaxed only where that promised a gain, this state lies 0.4 meV per Ce below parallel spins. Relaxing this order promised next to no gain, so its structure is the one to which the parallel start relaxed. The list leaves out the state without moments, which lies at +656.", "Beside the open 4f shell of trivalent Ce, the gap in r²SCAN+rVV10 usually opens at the 4f levels, and one of this size was typically a third of HSE06's in our tests."]}}